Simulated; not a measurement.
{"material": "Zr₃Si₂ on CdSe(000-1)", "family": "metallic compounds on III–V and II–VI semiconductors", "design": {"semiconductor": "CdSe", "face": "(000-1)", "contact": "Zr3Si2"}, "name": "Zr₃Si₂ on CdSe(000-1)", "semiconductor": "CdSe", "semiconductor_face": "(000-1)", "contact": "Zr3Si2", "contact_structure": "U₃Si₂ type", "contact_space_group": "P4/mbm", "spin": "none, so any magnetic order is left out", "terminating_element": null, "segregated_element": null, "method": "Periodic cells of alternating semiconductor and contact, each with two interfaces and its own orientation of the contact, which takes the strain. The learned potential PET-MAD chose each cell's endings and arrangement. Our DFT code then relaxed all but the semiconductor's middle in r²SCAN (PAW, 480 eV). A barrier joins r²SCAN's Fermi level to the bulk's HSE06 band edges through the electrostatic potential in that middle, with spin–orbit coupling in the valence edge. It is the named face's, and the interface energy is the mean of that face's and the opposite one's. The interface energy is against the bulk semiconductor and the strained contact, whose strain energy is the learned potential's, at the chemical potentials given, which are in the middle of any range that is left free, and against the pure element for any added atoms. That with no reservoir has each cell at the potentials that favour it least, of those that the two crystals allow. A relaxation has settled once its forces are under 0.12 eV/Å and the next step promises under 0.03 eV, or once they are under 0.35 eV/Å and two steps have gained under 0.03 eV.", "check_against_measurements": {"summary": "This method failed its comparison with measurements on such contacts. Against 47 published barriers of cleanly laid contacts on III–V crystals, nearly all pure metals and two on an antimony-covered face, it was 0.30 eV off (root mean square), and 0.19 eV too low on average. The difference between two contacts on one crystal was 0.22 eV off, which is worse than the 0.17 eV of predicting none, though the difference between two semiconductors under one metal did beat that. These compounds, the ordered alloys and interface energies are unchecked. So these values are this method's, and aren't known to be a real contact's.", "properties": {}}, "notes": ["on this polar face the barrier is rough, as the potential's slope in the semiconductor's middle is followed in a straight line to the face", "every interface is clean and at 0 K; the search lets the outer 3 to 4 Å of each crystal mix, which for a reactive metal can take up most or all of the contact, as that may be only 11 Å thick", "the search is short and can miss the lowest arrangement, and the barriers have no image lowering or band bending", "the k-mesh is shifted to leave out the zone's centre, so states at a band's very edge aren't sampled; a negative barrier means that the Fermi level lies in the band, and its size is rough", "VASP supplied the band edges' small steps from the k-mesh to the true extrema, and the spin–orbit shift", "the search could add or remove outer atoms, so the element that meets the contact needn't be the one that usually ends this face", "the comparison with measurements above has no II–VI crystal; in a separate one, electron barriers on ZnS, ZnTe and CdTe were nearly 0.4 eV too low"], "caution": "Some of these results are doubtful; see the notes after them.", "electron_barrier_eV": 0.13, "hole_barrier_eV": 1.28, "hse06_band_gap_eV": 1.41, "interface_energy_J_per_m2": -0.27, "interface_energy_with_no_reservoir_J_per_m2": 0.81, "values_are": "means over the cells", "cells_without_a_result": 0, "barrier_standard_error_eV": 0.14, "barrier_standard_error_is": "from the 0.14 eV by which such a contact's cells usually scatter", "chemical_potentials_against_the_elements_eV": {"Cd": -0.76, "Se": -0.76, "Zr": -0.78, "Si": -1.17}, "cells": [{"contact_face": "(210)", "contact_strains_percent": [1.5, -4.3], "area_angstrom2": 114.5, "formula": "Cd48Se58Si32Zr58", "electron_barrier_eV": 0.13, "hole_barrier_eV": 1.28, "interface_energy_J_per_m2": -0.27, "rough_electron_barrier_at_the_opposite_face_eV": -0.39, "depth_of_the_deepest_atom_whose_bonding_differs_from_the_bulks_angstrom": 3.5, "k_mesh": [4, 2, 1], "largest_force_eV_per_angstrom": 0.112, "relaxation_settled": true, "thickest_mixed_layer_angstrom": 0.0, "contact_atoms": 90, "contact_atoms_over_3.6_angstrom_from_the_semiconductors": 62, "structure_from_the_learned_potential": {"lattice_angstrom": [[6.519, 3.764, 0.0], [-10.865, 11.292, 0.0], [-6.272, 2.441, 41.067]], "species": ["Zr", "Zr", "Si", "Si", "Si", "Si", "Zr", "Zr", "Si", "Si", "Si", "Si", "Zr", "Zr", "Zr", "Zr", "Zr", "Zr", "Zr", "Zr", "Zr", "Zr", "Se", "Se", "Se", "Se", "Se", "Se", "Se", "Se", "Cd", "Cd", "Cd", "Cd", "Cd", "Cd", "Cd", "Se", "Se", "Se", "Se", "Se", "Se", "Se", "Cd", "Cd", "Cd", "Cd", "Cd", "Cd", "Cd", "Se", "Se", "Se", "Se", "Se", "Se", "Se", "Cd", "Cd", "Cd", "Cd", "Cd", "Cd", "Cd", "Se", "Se", "Se", "Se", "Se", "Se", "Se", "Cd", "Cd", "Cd", "Cd", "Cd", "Cd", "Cd", "Se", "Se", "Se", "Se", "Se", "Se", "Se", "Cd", "Cd", "Cd", "Cd", "Cd", "Cd", "Cd", "Se", "Se", "Se", "Se", "Se", "Se", "Se", "Cd", "Cd", "Cd", "Cd", "Cd", "Cd", "Cd", "Se", "Se", "Se", "Se", "Se", "Se", "Se", "Cd", "Cd", "Cd", "Cd", "Cd", "Se", "Cd", "Se", "Se", "Se", "Se", "Se", "Se", "Se", "Zr", "Zr", "Zr", "Zr", "Zr", "Zr", "Zr", "Zr", "Zr", "Zr", "Si", "Si", "Si", "Si", "Zr", "Zr", "Si", "Si", "Si", "Si", "Zr", "Zr", "Zr", "Zr", "Zr", "Zr", "Zr", "Zr", "Zr", "Zr", "Si", "Si", "Si", "Si", "Zr", "Zr", "Si", "Si", "Si", "Si", "Zr", "Zr", "Zr", "Zr", "Zr", "Zr", "Zr", "Zr", "Zr", "Zr", "Si", "Si", "Si", "Si", "Zr", "Zr", "Si", "Si", "Si", "Si", "Zr", "Zr", "Zr", "Zr", "Zr", "Zr", "Zr", "Zr"], "cartesian_positions_angstrom": [[2.074, 7.793, -16.044], [-1.184, 5.912, -16.044], [1.377, 5.241, -15.454], [-1.883, 3.363, -15.455], [-0.532, 8.536, -15.389], [-3.785, 6.658, -15.387], [-5.16, 9.051, -15.118], [-1.912, 10.925, -15.111], [-0.731, 1.375, -14.83], [2.535, 3.247, -14.828], [-6.479, 11.328, -14.815], [-3.218, 13.209, -14.805], [-9.077, 12.049, -14.049], [-5.801, 13.94, -14.048], [-5.838, 6.427, -13.638], [-2.56, 8.301, -13.615], [3.379, 5.531, -13.523], [0.137, 3.653, -13.516], [0.404, 6.873, -13.318], [-2.835, 4.992, -13.322], [-4.325, 11.356, -13.019], [-7.574, 9.476, -13.019], [-4.996, 8.762, -12.259], [-1.755, 10.659, -12.218], [-3.7, 14.071, -12.07], [-6.889, 12.056, -12.052], [1.535, 8.675, -11.688], [-1.69, 3.032, -11.68], [1.597, 4.889, -11.662], [-1.734, 6.772, -11.62], [0.044, 7.502, -9.474], [0.053, -0.092, -9.486], [-6.596, 11.421, -9.353], [-2.162, 3.716, -9.148], [2.134, 3.866, -9.18], [-4.28, 7.51, -9.211], [-2.13, 11.277, -9.257], [2.086, 1.311, -8.485], [-6.498, 8.851, -8.554], [-4.332, 12.484, -8.484], [-4.337, 5.003, -8.384], [-2.104, 8.792, -8.463], [4.429, 4.907, -8.435], [-0.052, 5.094, -8.371], [2.173, 1.255, -5.757], [-6.519, 8.782, -5.757], [-4.346, 12.546, -5.757], [-4.346, 5.018, -5.757], [-2.173, 8.782, -5.757], [4.346, 5.018, -5.757], [0.0, 5.018, -5.757], [-6.519, 11.292, -4.877], [-4.346, 7.528, -4.877], [-2.173, 11.292, -4.877], [-2.173, 3.764, -4.877], [0.0, 7.528, -4.877], [0.0, 0.0, -4.877], [2.173, 3.764, -4.877], [-6.519, 11.292, -2.212], [-4.346, 7.528, -2.212], [-2.173, 11.292, -2.212], [-2.173, 3.764, -2.212], [0.0, 7.528, -2.212], [0.0, 0.0, -2.212], [2.173, 3.764, -2.212], [2.173, 1.255, -1.332], [-6.519, 8.782, -1.332], [-4.346, 12.546, -1.332], [-4.346, 5.018, -1.332], [-2.173, 8.782, -1.332], [4.346, 5.018, -1.332], [0.0, 5.018, -1.332], [2.173, 1.255, 1.332], [-6.519, 8.782, 1.332], [-4.346, 12.546, 1.332], [-4.346, 5.018, 1.332], [-2.173, 8.782, 1.332], [4.346, 5.018, 1.332], [0.0, 5.018, 1.332], [-6.519, 11.292, 2.212], [-4.346, 7.528, 2.212], [-2.173, 11.292, 2.212], [-2.173, 3.764, 2.212], [0.0, 7.528, 2.212], [0.0, 0.0, 2.212], [2.173, 3.764, 2.212], [-6.519, 11.292, 4.877], [-4.346, 7.528, 4.877], [-2.173, 11.292, 4.877], [-2.173, 3.764, 4.877], [0.0, 7.528, 4.877], [0.0, 0.0, 4.877], [2.173, 3.764, 4.877], [2.173, 1.255, 5.757], [-6.519, 8.782, 5.757], [-4.346, 12.546, 5.757], [-4.346, 5.018, 5.757], [-2.173, 8.782, 5.757], [4.346, 5.018, 5.757], [0.0, 5.018, 5.757], [2.242, 1.324, 8.398], [-6.581, 8.588, 8.435], [-4.333, 12.507, 8.379], [-4.125, 5.045, 8.419], [-2.3, 8.776, 8.369], [4.43, 5.208, 8.381], [0.024, 4.944, 8.422], [0.027, 7.575, 8.953], [-2.079, 3.822, 9.448], [-4.292, 15.029, 9.238], [-4.401, 7.538, 9.522], [2.346, 3.824, 9.386], [-2.29, 11.221, 9.486], [-6.516, 11.244, 9.419], [-4.025, 9.916, 11.225], [-0.405, 7.462, 11.44], [-7.108, 12.652, 11.558], [-4.843, 14.536, 11.735], [3.315, 4.178, 11.92], [-2.243, 2.93, 12.801], [-4.752, 7.514, 12.838], [0.949, 5.035, 12.821], [1.041, 1.45, 12.815], [-2.222, 6.342, 12.87], [1.462, 8.522, 12.882], [-1.626, 9.613, 13.488], [-3.479, 12.755, 13.541], [-6.746, 10.861, 13.608], [-4.181, 10.208, 14.268], [-7.468, 8.334, 14.351], [-1.173, 1.389, 14.585], [2.29, 6.572, 14.653], [1.922, 3.23, 14.636], [-1.012, 4.632, 14.668], [-5.957, 13.302, 14.792], [-9.148, 11.295, 14.979], [0.568, 9.371, 15.251], [-2.538, 7.562, 15.25], [-5.202, 8.228, 15.904], [-2.0, 10.19, 16.077], [-3.37, 5.053, 16.056], [-0.097, 6.908, 16.075], [-3.358, 12.443, 16.384], [-6.515, 10.591, 16.406], [1.034, 4.93, 16.655], [-2.224, 3.05, 16.654], [-7.906, 12.946, 16.689], [-4.686, 14.807, 16.692], [3.592, 4.277, 17.283], [0.334, 2.388, 17.31], [-3.948, 9.771, 17.934], [-7.182, 7.915, 17.926], [-4.317, 6.689, 17.979], [-1.056, 8.567, 17.995], [1.84, 7.324, 18.021], [-1.43, 5.434, 18.024], [-5.69, 12.827, 18.467], [-8.947, 10.94, 18.456], [5.827, 4.158, 19.067], [2.576, 2.282, 19.066], [-3.141, 12.174, 19.182], [-6.4, 10.294, 19.191], [-2.032, 2.718, 19.497], [1.233, 4.603, 19.497], [-5.284, 8.354, 19.998], [-2.024, 10.243, 19.998], [-3.373, 5.052, 19.979], [-0.11, 6.93, 19.982], [0.53, 9.576, 20.621], [-2.726, 7.696, 20.62], [3.89, 3.757, 21.052], [0.63, 1.877, 21.052], [-7.363, 11.956, 21.168], [-4.102, 13.838, 21.166], [-7.751, 8.862, 21.266], [-4.489, 10.744, 21.268], [2.128, 6.816, 21.666], [-1.132, 4.933, 21.666], [-3.747, 5.7, 22.303], [-0.487, 7.581, 22.305], [-1.834, 2.385, 22.296], [1.425, 4.267, 22.297], [-5.096, 8.029, 22.8], [-1.835, 9.912, 22.799], [2.541, 2.329, 23.142], [5.802, 4.212, 23.14], [-6.434, 10.348, 23.265], [-3.175, 12.231, 23.266], [-9.04, 11.097, 23.882], [-5.782, 12.98, 23.884], [0.825, 9.069, 24.258], [-2.435, 7.188, 24.258], [0.457, 5.946, 24.304], [-2.803, 4.064, 24.3], [0.073, 2.847, 24.355], [3.331, 4.726, 24.356]]}, "structure_relaxed_in_r2scan": {"lattice_angstrom": [[6.519, 3.764, 0.0], [-10.865, 11.292, 0.0], [-6.269, 2.433, 41.065]], "species": ["Zr", "Zr", "Si", "Si", "Si", "Si", "Zr", "Zr", "Si", "Si", "Si", "Si", "Zr", "Zr", "Zr", "Zr", "Zr", "Zr", "Zr", "Zr", "Zr", "Zr", "Se", "Se", "Se", "Se", "Se", "Se", "Se", "Se", "Cd", "Cd", "Cd", "Cd", "Cd", "Cd", "Cd", "Se", "Se", "Se", "Se", "Se", "Se", "Se", "Cd", "Cd", "Cd", "Cd", "Cd", "Cd", "Cd", "Se", "Se", "Se", "Se", "Se", "Se", "Se", "Cd", "Cd", "Cd", "Cd", "Cd", "Cd", "Cd", "Se", "Se", "Se", "Se", "Se", "Se", "Se", "Cd", "Cd", "Cd", "Cd", "Cd", "Cd", "Cd", "Se", "Se", "Se", "Se", "Se", "Se", "Se", "Cd", "Cd", "Cd", "Cd", "Cd", "Cd", "Cd", "Se", "Se", "Se", "Se", "Se", "Se", "Se", "Cd", "Cd", "Cd", "Cd", "Cd", "Cd", "Cd", "Se", "Se", "Se", "Se", "Se", "Se", "Se", "Cd", "Cd", "Cd", "Cd", "Cd", "Se", "Cd", "Se", "Se", "Se", "Se", "Se", "Se", "Se", "Zr", "Zr", "Zr", "Zr", "Zr", "Zr", "Zr", "Zr", "Zr", "Zr", "Si", "Si", "Si", "Si", "Zr", "Zr", "Si", "Si", "Si", "Si", "Zr", "Zr", "Zr", "Zr", "Zr", "Zr", "Zr", "Zr", "Zr", "Zr", "Si", "Si", "Si", "Si", "Zr", "Zr", "Si", "Si", "Si", "Si", "Zr", "Zr", "Zr", "Zr", "Zr", "Zr", "Zr", "Zr", "Zr", "Zr", "Si", "Si", "Si", "Si", "Zr", "Zr", "Si", "Si", "Si", "Si", "Zr", "Zr", "Zr", "Zr", "Zr", "Zr", "Zr", "Zr"], "cartesian_positions_angstrom": [[2.067, 7.797, -16.067], [-1.191, 5.917, -16.062], [1.378, 5.234, -15.47], [-1.882, 3.356, -15.477], [-0.538, 8.548, -15.422], [-3.795, 6.663, -15.423], [-5.163, 9.053, -15.128], [-1.917, 10.935, -15.115], [-0.739, 1.384, -14.828], [2.528, 3.256, -14.832], [-6.497, 11.351, -14.789], [-3.236, 13.231, -14.784], [-9.091, 12.056, -14.036], [-5.809, 13.954, -14.034], [-5.836, 6.417, -13.642], [-2.554, 8.286, -13.625], [3.375, 5.525, -13.504], [0.141, 3.651, -13.496], [0.399, 6.881, -13.367], [-2.841, 4.995, -13.366], [-4.336, 11.36, -12.991], [-7.579, 9.49, -12.986], [-4.994, 8.757, -12.247], [-1.756, 10.662, -12.186], [-3.706, 14.073, -12.033], [-6.879, 12.038, -11.995], [1.528, 8.703, -11.672], [-1.703, 3.056, -11.658], [1.579, 4.931, -11.62], [-1.782, 6.79, -11.596], [0.04, 7.486, -9.564], [0.051, -0.101, -9.468], [-6.583, 11.404, -9.323], [-2.183, 3.728, -9.144], [2.116, 3.87, -9.173], [-4.246, 7.475, -9.316], [-2.101, 11.242, -9.29], [2.09, 1.308, -8.454], [-6.468, 8.826, -8.539], [-4.305, 12.469, -8.459], [-4.361, 4.999, -8.36], [-2.102, 8.768, -8.444], [4.428, 4.898, -8.416], [-0.063, 5.098, -8.346], [2.173, 1.255, -5.757], [-6.519, 8.782, -5.757], [-4.346, 12.546, -5.757], [-4.346, 5.018, -5.757], [-2.173, 8.782, -5.757], [4.346, 5.018, -5.757], [0.0, 5.018, -5.757], [-6.519, 11.292, -4.877], [-4.346, 7.528, -4.877], [-2.173, 11.292, -4.877], [-2.173, 3.764, -4.877], [0.0, 7.528, -4.877], [0.0, 0.0, -4.877], [2.173, 3.764, -4.877], [-6.519, 11.292, -2.212], [-4.346, 7.528, -2.212], [-2.173, 11.292, -2.212], [-2.173, 3.764, -2.212], [0.0, 7.528, -2.212], [0.0, 0.0, -2.212], [2.173, 3.764, -2.212], [2.173, 1.255, -1.332], [-6.519, 8.782, -1.332], [-4.346, 12.546, -1.332], [-4.346, 5.018, -1.332], [-2.173, 8.782, -1.332], [4.346, 5.018, -1.332], [0.0, 5.018, -1.332], [2.173, 1.255, 1.332], [-6.519, 8.782, 1.332], [-4.346, 12.546, 1.332], [-4.346, 5.018, 1.332], [-2.173, 8.782, 1.332], [4.346, 5.018, 1.332], [0.0, 5.018, 1.332], [-6.519, 11.292, 2.212], [-4.346, 7.528, 2.212], [-2.173, 11.292, 2.212], [-2.173, 3.764, 2.212], [0.0, 7.528, 2.212], [0.0, 0.0, 2.212], [2.173, 3.764, 2.212], [-6.519, 11.292, 4.877], [-4.346, 7.528, 4.877], [-2.173, 11.292, 4.877], [-2.173, 3.764, 4.877], [0.0, 7.528, 4.877], [0.0, 0.0, 4.877], [2.173, 3.764, 4.877], [2.173, 1.255, 5.757], [-6.519, 8.782, 5.757], [-4.346, 12.546, 5.757], [-4.346, 5.018, 5.757], [-2.173, 8.782, 5.757], [4.346, 5.018, 5.757], [0.0, 5.018, 5.757], [2.229, 1.302, 8.423], [-6.587, 8.617, 8.451], [-4.332, 12.513, 8.402], [-4.141, 5.043, 8.442], [-2.295, 8.785, 8.387], [4.413, 5.175, 8.403], [0.039, 4.921, 8.448], [0.022, 7.558, 8.929], [-2.086, 3.802, 9.43], [-4.309, 15.022, 9.277], [-4.4, 7.529, 9.467], [2.338, 3.8, 9.398], [-2.273, 11.228, 9.467], [-6.51, 11.258, 9.441], [-4.077, 9.929, 11.233], [-0.407, 7.471, 11.438], [-7.176, 12.699, 11.614], [-4.856, 14.55, 11.845], [3.358, 4.248, 11.98], [-2.2, 2.923, 12.79], [-4.74, 7.509, 12.776], [0.951, 5.022, 12.828], [1.082, 1.464, 12.785], [-2.218, 6.332, 12.852], [1.471, 8.522, 12.861], [-1.62, 9.588, 13.452], [-3.492, 12.736, 13.546], [-6.738, 10.836, 13.607], [-4.171, 10.192, 14.264], [-7.484, 8.322, 14.343], [-1.163, 1.398, 14.627], [2.312, 6.552, 14.65], [1.921, 3.223, 14.678], [-1.006, 4.632, 14.68], [-5.977, 13.332, 14.784], [-9.172, 11.328, 14.968], [0.557, 9.358, 15.226], [-2.514, 7.559, 15.231], [-5.206, 8.222, 15.906], [-2.005, 10.176, 16.058], [-3.374, 5.05, 16.045], [-0.094, 6.913, 16.081], [-3.357, 12.457, 16.376], [-6.536, 10.595, 16.393], [1.029, 4.943, 16.7], [-2.234, 3.07, 16.69], [-7.908, 12.948, 16.712], [-4.698, 14.811, 16.721], [3.578, 4.295, 17.311], [0.329, 2.399, 17.34], [-3.952, 9.771, 17.9], [-7.186, 7.91, 17.892], [-4.314, 6.674, 17.988], [-1.056, 8.55, 18.0], [1.84, 7.312, 18.02], [-1.422, 5.431, 18.024], [-5.699, 12.821, 18.479], [-8.951, 10.945, 18.47], [5.822, 4.163, 19.085], [2.568, 2.287, 19.089], [-3.143, 12.169, 19.166], [-6.406, 10.286, 19.171], [-2.034, 2.709, 19.529], [1.236, 4.599, 19.527], [-5.293, 8.355, 19.975], [-2.024, 10.245, 19.972], [-3.372, 5.042, 19.984], [-0.111, 6.921, 19.994], [0.533, 9.576, 20.619], [-2.732, 7.694, 20.619], [3.896, 3.744, 21.053], [0.636, 1.86, 21.05], [-7.366, 11.956, 21.163], [-4.106, 13.833, 21.166], [-7.76, 8.87, 21.269], [-4.494, 10.747, 21.274], [2.126, 6.811, 21.677], [-1.136, 4.927, 21.68], [-3.751, 5.7, 22.299], [-0.493, 7.582, 22.301], [-1.837, 2.377, 22.322], [1.425, 4.261, 22.323], [-5.103, 8.025, 22.776], [-1.836, 9.916, 22.774], [2.537, 2.331, 23.155], [5.797, 4.214, 23.15], [-6.434, 10.34, 23.249], [-3.174, 12.219, 23.249], [-9.041, 11.086, 23.852], [-5.777, 12.972, 23.855], [0.815, 9.078, 24.26], [-2.443, 7.2, 24.258], [0.445, 5.957, 24.3], [-2.813, 4.071, 24.292], [0.07, 2.839, 24.403], [3.331, 4.721, 24.406]]}}], "notes_on_the_results": {"notes": ["in cell 1 the two interfaces together are rich in the semiconductor's anions, as the search could choose among a face's endings and add atoms; a real contact with fewer to draw on could have another barrier", "at electron barriers under 0.16 eV the Fermi level is inside r²SCAN's own conduction band, whose electrons may hold the barrier up", "a negative interface energy may mean that the two crystals gain by reacting, or may come from where a free chemical potential was put in its range. The barrier is that of the arrangements found, and another search could give a different one", "the search could add or remove atoms at the chemical potentials given, as if from a reservoir, and the interface energy includes what that gained; had the two crystals been their only source, with pure elements left over, the same cells would give 0.81 J/m², or less if those elements reacted in turn", "the calculated gap is 0.2 to 0.4 eV narrower than the measured one"]}, "run_times": ["structure search with the learned potential PET-MAD (196 atoms): 1,120 s on 16 vCPUs (AMD EPYC).", "r²SCAN relaxation in our DFT code (196 atoms): 228 s on 60 vCPUs (AMD EPYC).", "r²SCAN single point in our DFT code (196 atoms): 477 s on 60 vCPUs (AMD EPYC)."]}